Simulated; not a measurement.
{"pair": "N–Te", "atomic_numbers": [7, 52], "series": ["Short-range repulsion between N and another atom", "Short-range repulsion between Te and another atom"], "about": "The energy of two neutral atoms as they're pushed together, over that of the separate atoms in the same method. It sets how an ion scatters and slows in plasma etching, sputtering and implantation. Each value is that of the lowest electronic state found with the nuclei at rest. A real collision can be too fast to stay in that state, and can eject electrons, and in a solid the neighbours change the last few eV.", "method": "All-electron calculations in PySCF, spin-unrestricted, with scalar relativity (spin-free X2C), Gaussian nuclei, density fitting and no spin–orbit coupling. The basis is Dyall's uncontracted all-electron triple-zeta one, to which we added even-tempered diffuse functions, and d and f functions in its gaps. It has no counterpoise correction. Of the functionals, r²SCAN is the main one, and only ωB97M-V has a term for dispersion.", "search": "At each distance r²SCAN searched the spins and the numbers of filled σ, π, δ and φ orbitals, in the like double-zeta basis, with real orbitals and the symmetry C2v. It moved one electron at a time, tried the neighbouring distances' configurations and orbitals, and tried opposite spins on the two atoms. The other methods ranked up to twelve of its configurations within 2 eV of its lowest, in that basis. Its own lowest few and each of theirs were then run in the triple-zeta basis, where each method gives its lowest. They all start from r²SCAN's orbitals, so they can miss a state that it puts higher or lacks, as where Hartree–Fock would part the two spins further, or slide into another of the same symmetry. No solution's stability was tested, so one may be a saddle point, and too high. For each free atom, up to eight within 2 eV were run in every method. A d-block atom was also run from every high-spin filling of its s and d orbitals, and of their hybrids. Under about 100 eV, Hartree–Fock then made a like search of its own for the pair, and gives the lower of its two results. MP2 and CCSD(T) weren't run on that search's states.", "correlated_methods": "CCSD(T) is unrestricted MP2 in the triple-zeta basis, plus the difference between CCSD(T) and MP2 in the double-zeta one, without its highest empty orbitals. For the pair it's the lowest over the configurations that are lowest in r²SCAN, ωB97M-V or MP2. A run with an amplitude over 0.6 has broken down, and isn't counted, for the pair or for an atom. CCSD(T) also needs the same Hartree–Fock determinant in both bases. So under 100 eV it isn't given where a jump in the difference between their MP2 correlation energies suggests otherwise, as at about 0.2% of points. MP2 and CCSD(T) correlate the outer 29 of the 59 electrons, and are given only at distances where a gap still lies between those and the rest. In MP2 tests of four heavy pairs that freeze shallow shells, that raised the repulsion by up to 4% at 20 to 110 eV, and by up to 16% at a few eV.", "formulas": "ZBL, Kr–C and Molière aren't calculations of this pair. They're the general screened Coulomb formulas that simulators of sputtering and implantation use, with the last two on Firsov's screening length, as in SDTrimSP's manual (Mutzke et al., report IPP 2019-02).", "numerical_checks": "A sample of 89 pairs was searched again, about twice as widely. Atoms with open d shells are the hardest to search, and there is one such atom in 39 of those pairs, and two in 14. Of the sample's 1845 distances, the second search was over 0.05 eV lower at 5 (at worst by 0.08 eV, for Mg–La at 2.2 Å, or 4% of its energy of 2.11 eV), and the first at 4 (at worst by 0.12 eV, for Br–Zr at 2 Å, or 7.1% of its energy of -1.67 eV). At 24 test geometries of 12 pairs, a much finer grid, exact integrals on the same density, and dropping fewer nearly dependent functions each moved r²SCAN's repulsion by at most 0.004 eV, and at most 0.7%.", "lab_check": "This sort of pair hasn't been checked against measurements, which we have only for pairs of noble gases. Pairs of noble gases missed our check against 26 curves of 14 pairs, which were fitted to the scattering of fast beams between 1954 and 1974, and mostly come from one review (Leonas, Sov. Phys. Usp. 15, 266 (1973)). At the middles of those curves, from 0.4 to 78 eV, r²SCAN's closest approach is off by a mean 5.4% (the mark was 5%, the signed mean is +3.7% and the worst 13%), CCSD(T)'s by 5.4% and the ZBL formula's by 9.7%. In its changes between pairs, of a mean 0.61 Å, r²SCAN is off by 21% (the mark was a third), with the right sign in 219 of the 222 over 0.1 Å.", "free_atoms_in_r²SCAN": {"N": {"spin": 3, "highest_filled_level_eV": -8.89}, "Te": {"spin": 2, "highest_filled_level_eV": -5.5}}, "energies_eV": [{"distance_Å": 0.15, "r²SCAN": 11834.0, "LDA": 11819.4, "PBE0": 11831.5, "ωB97M-V": 11834.7, "Hartree–Fock": 11847.8, "MP2": 11839.3, "CCSD(T)": 11840.3, "ZBL": 11925.9, "Kr–C": 11613.1, "Molière": 11150.7}, {"distance_Å": 0.2, "r²SCAN": 6848.1, "LDA": 6835.3, "PBE0": 6846.6, "ωB97M-V": 6849.2, "Hartree–Fock": 6861.4, "MP2": 6854.3, "CCSD(T)": 6855.1, "ZBL": 6826.8, "Kr–C": 6662.6, "Molière": 6458.8}, {"distance_Å": 0.25, "r²SCAN": 4238.2, "LDA": 4227.5, "PBE0": 4237.0, "ωB97M-V": 4239.0, "Hartree–Fock": 4249.2, "MP2": 4242.0, "CCSD(T)": 4242.9, "ZBL": 4245.7, "Kr–C": 4170.9, "Molière": 4122.7}, {"distance_Å": 0.3, "r²SCAN": 2786.2, "LDA": 2776.5, "PBE0": 2785.4, "ωB97M-V": 2787.1, "Hartree–Fock": 2796.3, "MP2": 2789.0, "CCSD(T)": 2790.0, "ZBL": 2792.2, "Kr–C": 2762.6, "Molière": 2809.4}, {"distance_Å": 0.35, "r²SCAN": 1937.1, "LDA": 1928.0, "PBE0": 1936.4, "ωB97M-V": 1938.1, "Hartree–Fock": 1947.1, "MP2": 1939.7, "CCSD(T)": 1940.7, "ZBL": 1913.8, "Kr–C": 1904.1, "Molière": 2004.3}, {"distance_Å": 0.4, "r²SCAN": 1402.4, "LDA": 1394.5, "PBE0": 1401.8, "ωB97M-V": 1403.5, "Hartree–Fock": 1410.3, "MP2": 1405.0, "CCSD(T)": 1405.6, "ZBL": 1354.8, "Kr–C": 1352.6, "Molière": 1477.7}, {"distance_Å": 0.45, "r²SCAN": 1033.1, "LDA": 1026.1, "PBE0": 1032.6, "ωB97M-V": 1034.3, "Hartree–Fock": 1040.7, "MP2": 1035.6, "CCSD(T)": 1036.2, "ZBL": 984.4, "Kr–C": 984.2, "Molière": 1116.0}, {"distance_Å": 0.5, "r²SCAN": 767.0, "LDA": 760.6, "PBE0": 766.4, "ωB97M-V": 768.0, "Hartree–Fock": 774.0, "MP2": 769.0, "CCSD(T)": 769.6, "ZBL": 730.8, "Kr–C": 730.4, "Molière": 858.0}, {"distance_Å": 0.6, "r²SCAN": 435.3, "LDA": 430.2, "PBE0": 434.9, "ωB97M-V": 436.1, "Hartree–Fock": 441.5, "MP2": 436.7, "CCSD(T)": 437.4, "ZBL": 423.9, "Kr–C": 422.1, "Molière": 526.9}, {"distance_Å": 0.7, "r²SCAN": 259.4, "LDA": 254.9, "PBE0": 259.0, "ωB97M-V": 259.9, "Hartree–Fock": 265.3, "MP2": 260.4, "CCSD(T)": 261.0, "ZBL": 258.9, "Kr–C": 256.5, "Molière": 334.9}, {"distance_Å": 0.8, "r²SCAN": 162.1, "LDA": 158.3, "PBE0": 161.6, "ωB97M-V": 162.3, "Hartree–Fock": 166.9, "MP2": 162.7, "CCSD(T)": 163.2, "ZBL": 164.3, "Kr–C": 162.1, "Molière": 217.9}, {"distance_Å": 0.9, "r²SCAN": 104.0, "LDA": 100.9, "PBE0": 103.7, "ωB97M-V": 104.4, "Hartree–Fock": 108.5, "MP2": 104.2, "CCSD(T)": 105.0, "ZBL": 107.4, "Kr–C": 105.5, "Molière": 144.2}, {"distance_Å": 1.0, "r²SCAN": 66.39, "LDA": 63.49, "PBE0": 66.19, "ωB97M-V": 66.67, "Hartree–Fock": 70.6, "MP2": 66.23, "CCSD(T)": 67.07, "ZBL": 71.95, "Kr–C": 70.22, "Molière": 96.64}, {"distance_Å": 1.1, "r²SCAN": 40.3, "LDA": 37.54, "PBE0": 39.95, "ωB97M-V": 40.24, "Hartree–Fock": 44.57, "MP2": 39.81, "CCSD(T)": 40.56, "ZBL": 49.16, "Kr–C": 47.61, "Molière": 65.44}, {"distance_Å": 1.2, "r²SCAN": 22.97, "LDA": 20.56, "PBE0": 22.69, "ωB97M-V": 22.9, "Hartree–Fock": 26.94, "MP2": 22.5, "CCSD(T)": 23.16, "ZBL": 34.17, "Kr–C": 32.74, "Molière": 44.69}, {"distance_Å": 1.3, "r²SCAN": 11.93, "LDA": 9.794, "PBE0": 11.73, "ωB97M-V": 11.87, "Hartree–Fock": 15.73, "MP2": 11.51, "CCSD(T)": 12.08, "ZBL": 24.13, "Kr–C": 22.77, "Molière": 30.73}, {"distance_Å": 1.4, "r²SCAN": 5.116, "LDA": 3.173, "PBE0": 4.979, "ωB97M-V": 5.083, "Hartree–Fock": 8.858, "MP2": 4.788, "CCSD(T)": 5.245, "ZBL": 17.28, "Kr–C": 15.98, "Molière": 21.26}, {"distance_Å": 1.5, "r²SCAN": 1.066, "LDA": -0.744, "PBE0": 0.986, "ωB97M-V": 1.08, "Hartree–Fock": 4.772, "MP2": 1.174, "CCSD(T)": 1.216, "ZBL": 12.54, "Kr–C": 11.29, "Molière": 14.78}, {"distance_Å": 1.6, "r²SCAN": -1.207, "LDA": -2.926, "PBE0": -1.233, "ωB97M-V": -1.13, "Hartree–Fock": 2.39, "MP2": -1.459, "CCSD(T)": -1.109, "ZBL": 9.205, "Kr–C": 8.029, "Molière": 10.32}, {"distance_Å": 1.8, "r²SCAN": -2.787, "LDA": -4.402, "PBE0": -2.718, "ωB97M-V": -2.567, "Hartree–Fock": 0.356, "MP2": -2.796, "CCSD(T)": -2.707, "ZBL": 5.128, "Kr–C": 4.118, "Molière": 5.094}], "closest_approach": {"about": "The turning point of a head-on collision with that energy in the centre-of-mass frame, by interpolating each method's energies.", "values": [{"energy_eV": 1, "distance_Å": {"r²SCAN": 1.502, "LDA": 1.448, "PBE0": 1.5, "ωB97M-V": 1.503, "Hartree–Fock": 1.701, "MP2": 1.506, "CCSD(T)": 1.507, "ZBL": 2.435, "Kr–C": 2.238, "Molière": 2.274}, "formulas'_errors_in_%_of_r²SCAN's_distance": {"ZBL": 62.1, "Kr–C": 49.0, "Molière": 51.4}, "of_the_methods_but_Hartree–Fock": {"spread_in_%_of_r²SCAN's_distance": 3.9, "against_ZBL": "all stop the atoms closer together"}}, {"energy_eV": 3, "distance_Å": {"r²SCAN": 1.445, "LDA": 1.403, "PBE0": 1.443, "ωB97M-V": 1.445, "Hartree–Fock": 1.569, "MP2": 1.444, "CCSD(T)": 1.449, "ZBL": 1.996, "Kr–C": 1.896, "Molière": 1.952}, "formulas'_errors_in_%_of_r²SCAN's_distance": {"ZBL": 38.1, "Kr–C": 31.2, "Molière": 35.1}, "of_the_methods_but_Hartree–Fock": {"spread_in_%_of_r²SCAN's_distance": 3.1, "against_ZBL": "all stop the atoms closer together"}}, {"energy_eV": 10, "distance_Å": {"r²SCAN": 1.324, "LDA": 1.298, "PBE0": 1.321, "ωB97M-V": 1.323, "Hartree–Fock": 1.379, "MP2": 1.318, "CCSD(T)": 1.326, "ZBL": 1.573, "Kr–C": 1.535, "Molière": 1.609}, "formulas'_errors_in_%_of_r²SCAN's_distance": {"ZBL": 18.8, "Kr–C": 16.0, "Molière": 21.6}, "of_the_methods_but_Hartree–Fock": {"spread_in_%_of_r²SCAN's_distance": 2.1, "against_ZBL": "all stop the atoms closer together"}}, {"energy_eV": 30, "distance_Å": {"r²SCAN": 1.154, "LDA": 1.139, "PBE0": 1.152, "ωB97M-V": 1.154, "Hartree–Fock": 1.179, "MP2": 1.151, "CCSD(T)": 1.155, "ZBL": 1.237, "Kr–C": 1.224, "Molière": 1.306}, "formulas'_errors_in_%_of_r²SCAN's_distance": {"ZBL": 7.2, "Kr–C": 6.0, "Molière": 13.2}, "of_the_methods_but_Hartree–Fock": {"spread_in_%_of_r²SCAN's_distance": 1.4, "against_ZBL": "all stop the atoms closer together"}}, {"energy_eV": 100, "distance_Å": {"r²SCAN": 0.909, "LDA": 0.902, "PBE0": 0.908, "ωB97M-V": 0.91, "Hartree–Fock": 0.919, "MP2": 0.909, "CCSD(T)": 0.911, "ZBL": 0.918, "Kr–C": 0.913, "Molière": 0.991}, "formulas'_errors_in_%_of_r²SCAN's_distance": {"ZBL": 1.0, "Kr–C": 0.4, "Molière": 9.1}, "of_the_methods_but_Hartree–Fock": {"spread_in_%_of_r²SCAN's_distance": 1.0, "against_ZBL": "all stop the atoms closer together"}}, {"energy_eV": 300, "distance_Å": {"r²SCAN": 0.671, "LDA": 0.668, "PBE0": 0.671, "ωB97M-V": 0.671, "Hartree–Fock": 0.675, "MP2": 0.672, "CCSD(T)": 0.672, "ZBL": 0.669, "Kr–C": 0.668, "Molière": 0.725}, "formulas'_errors_in_%_of_r²SCAN's_distance": {"ZBL": -0.3, "Kr–C": -0.5, "Molière": 8.1}, "of_the_methods_but_Hartree–Fock": {"spread_in_%_of_r²SCAN's_distance": 0.6, "against_ZBL": "they disagree on the sign"}}, {"energy_eV": 1000, "distance_Å": {"r²SCAN": 0.4554, "LDA": 0.4543, "PBE0": 0.4553, "ωB97M-V": 0.4556, "Hartree–Fock": 0.4567, "MP2": 0.4558, "CCSD(T)": 0.4559, "ZBL": 0.4475, "Kr–C": 0.4474, "Molière": 0.4705}, "formulas'_errors_in_%_of_r²SCAN's_distance": {"ZBL": -1.7, "Kr–C": -1.8, "Molière": 3.3}, "of_the_methods_but_Hartree–Fock": {"spread_in_%_of_r²SCAN's_distance": 0.4, "against_ZBL": "all stop the atoms farther apart"}}, {"energy_eV": 3000, "distance_Å": {"r²SCAN": 0.2906, "LDA": 0.2902, "PBE0": 0.2906, "ωB97M-V": 0.2907, "Hartree–Fock": 0.2911, "MP2": 0.2908, "CCSD(T)": 0.2908, "ZBL": 0.291, "Kr–C": 0.2895, "Molière": 0.2909}, "formulas'_errors_in_%_of_r²SCAN's_distance": {"ZBL": 0.1, "Kr–C": -0.4, "Molière": 0.1}, "of_the_methods_but_Hartree–Fock": {"spread_in_%_of_r²SCAN's_distance": 0.2, "against_ZBL": "all stop the atoms closer together"}}]}, "momentum_transfer_cross_section": {"about": "The classical scattering integral of 1 − cos θ over the impact area, at that energy in the centre-of-mass frame, by our own quadrature. A calculated curve counts only where it's positive, so the pair's attraction is left out. The nuclear stopping is the energy that the moving atom loses to one at rest, integrated over the impact area, and so is that area times half its loss in a head-on collision. It's for the elements' mean masses, and leaves out electronic stopping.", "values": [{"energy_eV": 100, "area_Å²": {"r²SCAN": 3.1, "LDA": 3.05, "PBE0": 3.1, "ωB97M-V": 3.11, "Hartree–Fock": 3.17, "MP2": 3.1, "CCSD(T)": 3.12, "ZBL": 3.19, "Kr–C": 3.16, "Molière": 3.69}, "formulas'_errors_in_%_of_r²SCAN's_area": {"ZBL": 2.9, "Kr–C": 1.8, "Molière": 18.9}, "nuclear_stopping": {"N on Te": {"energy_in_the_laboratory_eV": 111, "eV_Å²": {"r²SCAN": 61.4, "ZBL": 63.2}}, "Te on N": {"energy_in_the_laboratory_eV": 1011, "eV_Å²": {"r²SCAN": 560.0, "ZBL": 576.0}}}}, {"energy_eV": 300, "area_Å²": {"r²SCAN": 1.78, "LDA": 1.76, "PBE0": 1.78, "ωB97M-V": 1.79, "Hartree–Fock": 1.8, "MP2": 1.79, "CCSD(T)": 1.79, "ZBL": 1.76, "Kr–C": 1.75, "Molière": 2.08}, "formulas'_errors_in_%_of_r²SCAN's_area": {"ZBL": -1.1, "Kr–C": -1.6, "Molière": 16.8}, "nuclear_stopping": {"N on Te": {"energy_in_the_laboratory_eV": 333, "eV_Å²": {"r²SCAN": 106.0, "ZBL": 105.0}}, "Te on N": {"energy_in_the_laboratory_eV": 3033, "eV_Å²": {"r²SCAN": 964.0, "ZBL": 954.0}}}}, {"energy_eV": 1000, "area_Å²": {"r²SCAN": 0.857, "LDA": 0.852, "PBE0": 0.856, "ωB97M-V": 0.858, "Hartree–Fock": 0.862, "MP2": 0.859, "CCSD(T)": 0.859, "ZBL": 0.829, "Kr–C": 0.829, "Molière": 0.951}, "formulas'_errors_in_%_of_r²SCAN's_area": {"ZBL": -3.2, "Kr–C": -3.3, "Molière": 11.0}, "nuclear_stopping": {"N on Te": {"energy_in_the_laboratory_eV": 1110, "eV_Å²": {"r²SCAN": 169.0, "ZBL": 164.0}}, "Te on N": {"energy_in_the_laboratory_eV": 10110, "eV_Å²": {"r²SCAN": 1540.0, "ZBL": 1490.0}}}}, {"energy_eV": 3000, "area_Å²": {"r²SCAN": 0.38, "LDA": 0.378, "PBE0": 0.379, "ωB97M-V": 0.38, "Hartree–Fock": 0.381, "MP2": 0.38, "CCSD(T)": 0.38, "ZBL": 0.373, "Kr–C": 0.371, "Molière": 0.394}, "formulas'_errors_in_%_of_r²SCAN's_area": {"ZBL": -1.8, "Kr–C": -2.2, "Molière": 3.7}, "nuclear_stopping": {"N on Te": {"energy_in_the_laboratory_eV": 3329, "eV_Å²": {"r²SCAN": 225.0, "ZBL": 221.0}}, "Te on N": {"energy_in_the_laboratory_eV": 30329, "eV_Å²": {"r²SCAN": 2050.0, "ZBL": 2020.0}}}}]}, "electronic_states": {"about": "In r²SCAN. The screening is the energy as a share of the bare nuclei's repulsion. The spin is the excess of electrons with one spin over those with the other, or 2S. Where S² is well over S(S + 1), the determinant mixes several spin states, and its spin needn't be the true ground state's. Other methods' spins are given where their lowest configuration's differs. A dipole is positive if the second atom's end is. The next configuration's energy is over the lowest's, and is given only where one that was run lies within 1 eV. It has to differ in its numbers of σ, π, δ or φ electrons, or of doubly filled orbitals.", "values": [{"distance_Å": 0.15, "screening": 0.339, "electrons": "24 σ, 27 π, 8 δ", "spin": 1, "S²": 0.75, "highest_filled_level_eV": -2.32, "dipole_D": -1.46, "starts_tried": 8}, {"distance_Å": 0.2, "screening": 0.261, "electrons": "24 σ, 27 π, 8 δ", "spin": 1, "S²": 0.75, "highest_filled_level_eV": -5.26, "dipole_D": -1.86, "starts_tried": 6}, {"distance_Å": 0.25, "screening": 0.202, "electrons": "24 σ, 27 π, 8 δ", "spin": 1, "S²": 0.76, "highest_filled_level_eV": -5.3, "dipole_D": -2.35, "starts_tried": 6}, {"distance_Å": 0.3, "screening": 0.159, "electrons": "24 σ, 27 π, 8 δ", "spin": 1, "S²": 0.76, "highest_filled_level_eV": -4.78, "dipole_D": -2.75, "starts_tried": 6}, {"distance_Å": 0.35, "screening": 0.129, "electrons": "24 σ, 27 π, 8 δ", "spin": 1, "S²": 0.76, "highest_filled_level_eV": -3.45, "dipole_D": -3.51, "starts_tried": 9}, {"distance_Å": 0.4, "screening": 0.107, "electrons": "25 σ, 26 π, 8 δ", "spin": 3, "S²": 3.76, "highest_filled_level_eV": -3.46, "dipole_D": 2.32, "spin_in_other_methods": {"LDA": 1}, "next_configuration_eV": 0.57, "starts_tried": 11}, {"distance_Å": 0.45, "screening": 0.0887, "electrons": "25 σ, 26 π, 8 δ", "spin": 3, "S²": 3.76, "highest_filled_level_eV": -3.56, "dipole_D": 2.21, "starts_tried": 12}, {"distance_Å": 0.5, "screening": 0.0732, "electrons": "25 σ, 26 π, 8 δ", "spin": 3, "S²": 3.76, "highest_filled_level_eV": -3.31, "dipole_D": 2.36, "starts_tried": 12}, {"distance_Å": 0.6, "screening": 0.0498, "electrons": "25 σ, 26 π, 8 δ", "spin": 3, "S²": 3.76, "highest_filled_level_eV": -2.82, "dipole_D": 1.88, "next_configuration_eV": 0.65, "starts_tried": 17}, {"distance_Å": 0.7, "screening": 0.0346, "electrons": "24 σ, 27 π, 8 δ", "spin": 1, "S²": 0.76, "highest_filled_level_eV": -2.37, "dipole_D": -1.88, "next_configuration_eV": 0.56, "starts_tried": 13}, {"distance_Å": 0.8, "screening": 0.0247, "electrons": "24 σ, 27 π, 8 δ", "spin": 1, "S²": 0.76, "highest_filled_level_eV": -2.81, "dipole_D": -2.08, "next_configuration_eV": 0.36, "starts_tried": 14}, {"distance_Å": 0.9, "screening": 0.0178, "electrons": "25 σ, 26 π, 8 δ", "spin": 3, "S²": 3.76, "highest_filled_level_eV": -3.73, "dipole_D": -1.97, "starts_tried": 12}, {"distance_Å": 1.0, "screening": 0.0127, "electrons": "25 σ, 26 π, 8 δ", "spin": 3, "S²": 3.76, "highest_filled_level_eV": -4.1, "dipole_D": -1.17, "spin_in_other_methods": {"LDA": 1, "ωB97M-V": 1, "MP2": 1, "CCSD(T)": 1}, "next_configuration_eV": 0.28, "starts_tried": 13}, {"distance_Å": 1.1, "screening": 0.00846, "electrons": "26 σ, 25 π, 8 δ", "spin": 1, "S²": 0.76, "highest_filled_level_eV": -3.78, "dipole_D": 0.88, "starts_tried": 10}, {"distance_Å": 1.2, "screening": 0.00526, "electrons": "26 σ, 25 π, 8 δ", "spin": 1, "S²": 0.76, "highest_filled_level_eV": -3.82, "dipole_D": 1.63, "starts_tried": 18}, {"distance_Å": 1.3, "screening": 0.00296, "electrons": "26 σ, 25 π, 8 δ", "spin": 1, "S²": 0.76, "highest_filled_level_eV": -3.97, "dipole_D": 2.12, "starts_tried": 17}, {"distance_Å": 1.4, "screening": 0.00137, "electrons": "26 σ, 25 π, 8 δ", "spin": 1, "S²": 0.76, "highest_filled_level_eV": -4.17, "dipole_D": 2.44, "starts_tried": 16}, {"distance_Å": 1.5, "screening": 0.000305, "electrons": "26 σ, 25 π, 8 δ", "spin": 1, "S²": 0.76, "highest_filled_level_eV": -4.41, "dipole_D": 2.63, "starts_tried": 16}, {"distance_Å": 1.6, "screening": -0.000368, "electrons": "26 σ, 25 π, 8 δ", "spin": 1, "S²": 0.76, "highest_filled_level_eV": -4.68, "dipole_D": 2.72, "starts_tried": 18}, {"distance_Å": 1.8, "screening": -0.000957, "electrons": "26 σ, 25 π, 8 δ", "spin": 1, "S²": 0.8, "highest_filled_level_eV": -5.21, "dipole_D": 2.67, "starts_tried": 25}]}, "convergence_with_the_basis": [{"distance_Å": 0.3, "r²SCAN_eV": {"double_zeta": 2801.8, "triple_zeta": 2786.2, "quadruple_zeta": 2784.6}, "triple_over_quadruple_in_%": 0.1}, {"distance_Å": 0.7, "r²SCAN_eV": {"double_zeta": 263.9, "triple_zeta": 259.4, "quadruple_zeta": 258.9}, "triple_over_quadruple_in_%": 0.2}, {"distance_Å": 1.2, "r²SCAN_eV": {"double_zeta": 23.37, "triple_zeta": 22.97, "quadruple_zeta": 22.91}, "triple_over_quadruple_in_%": 0.2}, {"distance_Å": 1.4, "r²SCAN_eV": {"double_zeta": 5.314, "triple_zeta": 5.116, "quadruple_zeta": 5.089}, "triple_over_quadruple_in_%": 0.5}], "against_VASP": {"about": "How close VASP's PAW files can come. These are other runs than those above: r²SCAN without spin and with Fermi smearing of 0.3 eV, for the pair and its atoms, so that both codes treat spin and occupations alike. The values are free energies. VASP had its PBE-made files, a cubic box of 11 Å and the stated cutoff. Its error is against PySCF with all electrons, and includes those of its frozen cores, its overlapping spheres, its cutoff and its box, and that of PySCF's basis. The box's reached 3.5% in tests with Cs, at 3 eV. VASP's error is given as a percentage only where the all-electron repulsion is over 3 eV. A null is a run that didn't converge or finish, as VASP's may not where its spheres overlap far.", "values": [{"distance_Å": 0.7, "all_electrons_eV": 256.1, "VASP_eV": {"N and Te at 400 eV": 170.9, "N_h_GW and Te_sv_GW at 900 eV": 269.1}, "error_in_%": {"N and Te at 400 eV": -33.2, "N_h_GW and Te_sv_GW at 900 eV": 5.1}}, {"distance_Å": 0.8, "all_electrons_eV": 158.7, "VASP_eV": {"N and Te at 400 eV": 119.3, "N_h_GW and Te_sv_GW at 900 eV": 166.0}, "error_in_%": {"N and Te at 400 eV": -24.8, "N_h_GW and Te_sv_GW at 900 eV": 4.6}}, {"distance_Å": 0.9, "all_electrons_eV": 101.3, "VASP_eV": {"N and Te at 400 eV": 81.66, "N_h_GW and Te_sv_GW at 900 eV": 105.0}, "error_in_%": {"N and Te at 400 eV": -19.4, "N_h_GW and Te_sv_GW at 900 eV": 3.6}}, {"distance_Å": 1.0, "all_electrons_eV": 63.27, "VASP_eV": {"N and Te at 400 eV": 53.65, "N_h_GW and Te_sv_GW at 900 eV": 64.8}, "error_in_%": {"N and Te at 400 eV": -15.2, "N_h_GW and Te_sv_GW at 900 eV": 2.4}}, {"distance_Å": 1.1, "all_electrons_eV": 36.97, "VASP_eV": {"N and Te at 400 eV": 33.03, "N_h_GW and Te_sv_GW at 900 eV": 37.55}, "error_in_%": {"N and Te at 400 eV": -10.7, "N_h_GW and Te_sv_GW at 900 eV": 1.6}}, {"distance_Å": 1.2, "all_electrons_eV": 19.63, "VASP_eV": {"N and Te at 400 eV": 18.38, "N_h_GW and Te_sv_GW at 900 eV": 19.8}, "error_in_%": {"N and Te at 400 eV": -6.4, "N_h_GW and Te_sv_GW at 900 eV": 0.9}}, {"distance_Å": 1.3, "all_electrons_eV": 8.582, "VASP_eV": {"N and Te at 400 eV": 8.395, "N_h_GW and Te_sv_GW at 900 eV": 8.623}, "error_in_%": {"N and Te at 400 eV": -2.2, "N_h_GW and Te_sv_GW at 900 eV": 0.5}}, {"distance_Å": 1.4, "all_electrons_eV": 1.764, "VASP_eV": {"N and Te at 400 eV": 1.887, "N_h_GW and Te_sv_GW at 900 eV": 1.767}}, {"distance_Å": 1.5, "all_electrons_eV": -2.285, "VASP_eV": {"N and Te at 400 eV": -2.151, "N_h_GW and Te_sv_GW at 900 eV": -2.294}}, {"distance_Å": 1.6, "all_electrons_eV": -4.552, "VASP_eV": {"N and Te at 400 eV": -4.483, "N_h_GW and Te_sv_GW at 900 eV": -4.567}}, {"distance_Å": 1.8, "all_electrons_eV": -6.102, "VASP_eV": {"N and Te at 400 eV": -6.116, "N_h_GW and Te_sv_GW at 900 eV": -6.117}}, {"distance_Å": 2.0, "all_electrons_eV": -5.796, "VASP_eV": {"N and Te at 400 eV": -5.816, "N_h_GW and Te_sv_GW at 900 eV": -5.806}}]}, "run_times": ["a free atom's levels in PySCF, in r²SCAN and then Hartree–Fock, to choose its frozen core, 2 runs (1 atoms): 2 to 5 s each on 16 vCPUs (AMD EPYC).", "all-electron runs of a free atom in PySCF: a search of its configurations in r²SCAN, and then LDA, PBE0, ωB97M-V, Hartree–Fock, MP2 and CCSD(T), 2 runs (1 atoms): 7 to 182 s each on 16 vCPUs (AMD EPYC).", "all-electron runs of the pair at each distance in PySCF: a search of its configurations in r²SCAN, and then LDA, PBE0, ωB97M-V, Hartree–Fock, MP2 and CCSD(T) (2 atoms): 1,688 s on 32 vCPUs (AMD EPYC).", "a search of the pair's configurations, in all-electron Hartree–Fock in PySCF (2 atoms): 135 s on 16 vCPUs (AMD EPYC).", "all-electron r²SCAN single points without spin in PySCF, of the pair and its atoms (2 atoms): 51 s on 16 vCPUs (AMD EPYC)."]}